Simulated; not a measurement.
{"formula": "RbSO2Br", "space_group": "Pmmn", "property": "Bader charges", "method": {"name": "r²SCAN+rVV10, with Bader's analysis of the density", "program": "our DFT code", "known_error": "In our tests on over 100 crystals, our DFT code's and VASP's mean charges of an element differed by 0.01 e in the median, and by about 0.3 e at most, in perchlorates, where our DFT code's match a calculation with all the electrons."}, "notes": ["A Bader charge is not an oxidation state: in a salt it's usually smaller, and in an alloy it also counts how the atoms share the space.", "Our own script averages the atoms' charges, and gives any maximum of the density on a bond between two like atoms of a non-metal or metalloid to those atoms.", "The remaining notes are on the crystal's structure and ground state.", "The gap in r²SCAN+rVV10 is typically 20 to 30% too narrow, by our tests."], "structure": {"origin_choice": 2, "cell": {"a": 5.269, "b": 6.005, "c": 7.414}, "sites": [["Rb", "2a", 0.25, 0.25, 0.215], ["S", "2a", 0.25, 0.25, 0.7314], ["Br", "2b", 0.25, 0.75, 0.4181], ["O", "4e", 0.25, 0.0475, 0.8418]], "relaxed_in": "r²SCAN+rVV10", "starting_structure": "a calculated one, made by putting other elements into a structure from the Materials Project or the Crystallography Open Database and relaxing it with the learned potential PET-OMat"}, "values": {"mean_charges_e": {"Rb": 0.89, "S": 2.31, "Br": -0.55, "O": -1.32}, "mean_basin_volumes_Å3": {"Rb": 27.1, "S": 12.8, "Br": 36.2, "O": 19.3}}, "ground_state": {"method": "r²SCAN+rVV10", "program": "our DFT code", "energy_above_hull_meV_per_atom": 33, "magnetic_order": "none"}, "notes_on_the_results": {"notes": ["The basins leave out 2% of the cell, where the density is under 0.001 electrons per bohr³.", "The remaining notes are on the crystal's structure and ground state.", "The crystal's relaxation began in space group P2_1/m with 10 atoms in the primitive cell, and ended within 0.03 Å of the higher symmetry of space group Pmmn."]}, "run_times": {"this_property": ["Our DFT code, r²SCAN+rVV10 single point with Bader charges (10 atoms, 144 k-points): 46 s on 4 vCPUs (Intel Xeon)."]}}